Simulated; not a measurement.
{"formula": "Cu2WSe4", "space_group": "I-42m", "property": "spin–orbit splittings at the band edges", "method": {"name": "r²SCAN with spin–orbit coupling", "program": "dft", "known_error": "In our tests on 11 semiconductors with no atom heavier than tellurium, r²SCAN's split-off energies were typically 5% under the measured ones (in Carrier and Wei, arXiv:cond-mat/0403409), while its gaps are usually too narrow, and its spin splittings have had only one test against measurement (Sakano et al., arXiv:1205.3005)."}, "notes": ["The bands, and so the gap, were made self-consistent with spin–orbit coupling, with no atom moved.", "Coordinates of k are in the reciprocal axes of the conventional cell.", "The remaining notes are on the crystal's structure and ground state.", "r²SCAN+rVV10 puts Cu's and Ag's filled d levels too high, so such a compound's gap is typically 0.6 to 1.1 eV too narrow, and can close."], "values": {"r²SCAN_gap_without_the_coupling_eV": 1.4, "r²SCAN_gap_with_the_coupling_eV": 1.35, "valence_top_at": "zone-boundary point k = (0.5, 0.5, 0)", "conduction_bottom_at": "near k = (0.06, 0, 0.98)", "valence_spin_splitting_meV": 0, "valence_spin_splitting_coefficient_α_eV_Å": 0.09, "conduction_spin_splitting_meV": 39, "conduction_spin_splitting_coefficient_α_eV_Å": 0.47}, "structure": {"cell": {"a": 5.517, "c": 10.797}, "sites": [["Cu", "4c", 0, 0.5, 0], ["W", "2a", 0, 0, 0], ["Se", "8i", 0.2433, 0.2433, 0.1305]], "relaxed_in": "r²SCAN+rVV10", "starting_structure": "a calculated one from the Materials Project"}, "ground_state": {"method": "r²SCAN+rVV10", "program": "dft", "energy_above_hull_meV_per_atom": 6, "magnetic_order": "none"}, "notes_on_the_results": {"notes": ["Without the coupling, neither edge is a threefold level that lies clear of the other bands, so no split-off energy is given.", "Spins at the valence edge: the band's two branches lie within 1 meV of each other. Near the zone-boundary point k = (0.5, 0.5, 0) they part by 2αk, with a linear coefficient α of 0.09 eV Å across [0 0 1] and next to nothing along it. The spins circle round the point at right angles to k, in Rashba's pattern. Their component along any one axis makes up at most 85% of their squared length, with each direction of k weighted by its splitting squared. The points that are equivalent to it, or nearly, have other axes, and over them all the share is 50%. Rashba's pattern makes up 86% of the spins' squared length, with the same weights.", "Spins at the conduction edge: the next level's spin isn't opposed to the edge's. The edge and the nearest level with an opposed spin lie 39 meV apart. The edge lies 0.072 Å⁻¹ from the zone-boundary point k = (0, 0, 1), where time reversal makes them meet, and 16 meV lower than the band there. Near that point they part by 2αk, with a linear coefficient α of 0.47 eV Å across [0 0 1] and next to nothing along it. The spins turn the opposite way to k as k goes round the point, in Dresselhaus's pattern. Their component along any one axis makes up at most 50% of their squared length, with each direction of k weighted by its splitting squared. Rashba's pattern makes up 0% of the spins' squared length, with the same weights."]}, "run_times": {"this_property": ["r²SCAN single point, 2 runs (7 atoms): 7 s (75 k-points) and 15 s (245 k-points) on 4 vCPUs (AMD EPYC).", "r²SCAN single point with band energies, 2 runs (7 atoms, 75 k-points): 13 s (bands at 34 k-points) and 20 s (bands at 63 k-points) on 4 vCPUs (AMD EPYC).", "r²SCAN+SOC single point with band energies (7 atoms, 75 k-points, with a search for the band edges over many further k-points): 21 s on 16 vCPUs (AMD EPYC).", "Together these used 9.3 vCPU-minutes."]}}